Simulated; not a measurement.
{"formula": "Si", "space_group": "Cmcm", "property": "Seebeck coefficient against doping and temperature", "of": {"carriers": "electrons"}, "method": {"name": "Boltzmann equation at a constant relaxation time, on HSE06's bands with spin–orbit coupling, as our own script fitted them to its levels and r²SCAN's", "program": "The DFT code and BoltzTraP2 26.3.1", "known_error": "In our tests on 16 doped crystals with gaps under 1 eV in r²SCAN, it missed 66 measured coefficients by 20 μV/K in the median, and nine in ten by under 70. Our checks add no k-points between the lines that a note describes, so a value can occasionally be off by several times what they show, above all where many bands cross near an edge, as in a supercell."}, "notes": ["Each mass is that of one parabolic band with as many electrons and the same conductivity or Seebeck coefficient. Those are of the electrons alone, and count the undoped crystal's own among them.", "While one sign of carrier conducts, the coefficient depends on how the relaxation time changes with energy, and not on its length. The second set of values has scattering in proportion to the density of states, which in doped crystals missed measurements by more, nearly always falling short, and sometimes had the wrong sign.", "The highest power factor is sought among the dopings of 10¹⁷ to 10²¹ per cm³ that give the coefficient the carriers' own sign, and leave the Fermi level within 0.5 eV of the gap.", "Doping only moves the Fermi level in the static crystal's bands, which is crude at 10²¹ per cm³. Phonon drag and polarons are left out, and whether the crystal can be so doped or so heated isn't calculated."], "caution": "Some of these results are doubtful; see the notes after them.", "values": {"net_doping_per_cm3": [1e+18, 1e+19, 1e+20, 1e+21], "seebeck_coefficient_microvolt_per_K": {"300 K": [-518, -320, -130, -32], "600 K": [-589, -391, -197, -61], "900 K": [-618, -438, -244, -87]}, "seebeck_coefficient_with_scattering_by_density_of_states_microvolt_per_K": {"300 K": [-494, -300, -126, -13], "600 K": [-566, -368, -172, -27], "900 K": [-547, -402, -204, -40]}, "seebeck_coefficient_by_axis_microvolt_per_K": {"a": {"300 K": [-522, -325, -132, -29], "600 K": [-589, -391, -195, -55], "900 K": [-616, -434, -238, -80]}, "b": {"300 K": [-483, -286, -107, -45], "600 K": [-577, -380, -196, -78], "900 K": [-610, -449, -261, -102]}, "c": {"300 K": [-549, -350, -149, -43], "600 K": [-624, -426, -231, -85], "900 K": [-661, -487, -292, -125]}}, "conductivity_over_relaxation_time_1e18_per_ohm_m_s": {"300 K": [0.09, 0.9, 8.9, 83], "600 K": [0.088, 0.88, 8.8, 81], "900 K": [0.088, 0.86, 8.6, 78]}, "conductivity_over_relaxation_time_by_axis_1e18_per_ohm_m_s": {"a": {"300 K": [0.22, 2.2, 23, 190], "600 K": [0.22, 2.2, 22, 190], "900 K": [0.22, 2.2, 21, 180]}, "b": {"300 K": [0.038, 0.37, 2.9, 36], "600 K": [0.03, 0.3, 2.8, 35], "900 K": [0.03, 0.29, 2.9, 33]}, "c": {"300 K": [0.0092, 0.094, 1.1, 21], "600 K": [0.011, 0.12, 1.2, 20], "900 K": [0.014, 0.14, 1.4, 20]}}, "undoped_seebeck_coefficient_microvolt_per_K": {"600 K": -41, "900 K": -54}, "undoped_seebeck_coefficient_with_scattering_by_density_of_states_microvolt_per_K": {"600 K": 513, "900 K": 320}, "undoped_seebeck_coefficient_by_axis_microvolt_per_K": {"a": {"600 K": -132, "900 K": -112}, "b": {"600 K": 317, "900 K": 196}, "c": {"600 K": 134, "900 K": 2}}, "undoped_conductivity_over_relaxation_time_1e18_per_ohm_m_s": {"600 K": 0.00039, "900 K": 0.019}, "undoped_conductivity_over_relaxation_time_by_axis_1e18_per_ohm_m_s": {"a": {"600 K": 0.00091, "900 K": 0.044}, "b": {"600 K": 0.0002, "900 K": 0.0095}, "c": {"600 K": 6.2e-05, "900 K": 0.0033}}, "undoped_carriers_of_each_sign_per_cm3": {"600 K": 2200000000000000.0, "900 K": 1.1e+17}, "fermi_level_above_the_conduction_band_bottom_eV": {"300 K": [-0.09, -0.03, 0.05, 0.33], "600 K": [-0.23, -0.11, 0.03, 0.32], "900 K": [-0.39, -0.21, -0.02, 0.31]}, "conductivity_mass_in_electron_masses": {"300 K": [0.31, 0.31, 0.32, 0.34], "600 K": [0.32, 0.32, 0.32, 0.35], "900 K": [0.33, 0.33, 0.33, 0.36]}, "seebeck_mass_in_electron_masses": {"300 K": [1.2, 1.2, 1.1, 1.1], "600 K": [1.0, 1.0, 1.0, 1.0], "900 K": [1.0, 1.0, 1.0, 1.0]}, "highest_power_factor_over_relaxation_time_1e10_W_per_m_K2_s": {"300 K": 16, "600 K": 36, "900 K": 65}, "doping_at_that_power_factor_per_cm3": {"300 K": 7e+19, "600 K": 2e+20, "900 K": 5e+20}, "seebeck_coefficient_at_that_power_factor_microvolt_per_K": {"300 K": -164, "600 K": -149, "900 K": -130}, "gap_of_these_bands_eV": 1.03}, "structure": {"cell": {"a": 3.83, "b": 10.719, "c": 12.685}, "sites": [["Si", "8f", 0, 0.0287, 0.0906], ["Si", "8f", 0, 0.2427, 0.0549], ["Si", "8f", 0, 0.4287, 0.1573]], "relaxed_in": "r²SCAN", "starting_structure": "a calculated one from the Materials Project"}, "ground_state": {"method": "r²SCAN", "program": "dft", "energy_above_hull_meV_per_atom": 110, "magnetic_order": "none"}, "notes_on_the_results": {"notes": ["The bands are r²SCAN's, corrected by a fit to HSE06's own levels at 59 k-points. Near the edges the fit misses a point that is left out of it by about 4 meV, on average.", "The bands have a gap of 1.03 eV, against a gap of 0.70 eV in r²SCAN with spin–orbit coupling.", "The sums count the calculated bands' states within 1.2 eV of the band edges, with BoltzTraP2's limit on the Fermi function's argument (fd._FD_XMAX) set to 60. For the second set, our script finds the mean squared velocity at each energy in bins of 0.005 meV, on up to eight randomly shifted k-meshes.", "BoltzTraP2 interpolated the bands from 428 k-points that symmetry leaves distinct, and misses further points near the edges by about 1 meV. The crystal's lattice planes lie up to 12.7 Å apart, so each k-point near a band edge was put on a line of 12 across the zone, at right angles to those planes. As a check, the sums were repeated with lines of half as many, and with a Fourier series that is smoother from one line to the next, each time with other random shifts. That changes the given tables of Seebeck coefficients and conductivities by 3% or less, with a coefficient's size taken as at least 86 μV/K and at most 500.", "The undoped crystal's own electrons and holes change the coefficient by 10 μV/K or more up to 10¹⁸ per cm³ at 900 K, and the second set's often at heavier doping and lower temperature too. Those values hang on the gap, and on giving electrons and holes the same relaxation time.", "The undoped values hang on the gap, and the coefficient above all on the assumption that electrons and holes have the same relaxation time. At 600 and 900 K the two sets disagree even in its sign, so the bands alone don't settle it. At 600 K they hold only for a perfect crystal, since a real one's defects can outnumber so few carriers. At 300 K so few carriers cross the gap that they aren't given.", "The values without an axis are for grains of all orientations side by side. It can conduct under 5% as well along c as it does at best, so the coefficient there is of little use, and a few carriers of the other sign can set it.", "The remaining notes are on the crystal's structure and ground state.", "Another structure of this formula, a measured one (COD 4104917) in space group Fd-3m, lies 110 meV per atom below the crystal.", "At its size, the gap in r²SCAN is typically 20 to 40% too narrow, by our tests, and can be under half the real one."]}, "run_times": {"this_property": ["r²SCAN+SOC single point with band energies, 5 runs (12 atoms, 80 k-points): from 8 s (bands at 11 k-points) to 62 s (bands at 177 k-points) on 16 vCPUs, summing to 2.5 min.", "Gaussian-process model of a hybrid's correction to the bands, 3 runs: 1 to 2 s each on 4 vCPUs (AMD EPYC), summing to 4 s.", "HSE06+SOC single point with band energies, 2 runs (12 atoms, 24 k-points, light settings): 1.9 min (bands at 20 k-points) and 2.1 min (bands at 28 k-points) on 16 vCPUs (AMD EPYC).", "BoltzTraP2, band interpolation and Boltzmann transport, 3 runs (12 atoms, 9 bands): from 15 s (338 irreducible k-points) to 19 s (428 irreducible k-points) on 4 vCPUs (AMD EPYC), summing to 49 s.", "Together these used 1.8 vCPU-hours."]}}